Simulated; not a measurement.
{"formula": "Rh5IrZn6", "space_group": "Cmmm", "property": "Mössbauer parameters", "of": {"nucleus": "193Ir"}, "method": {"name": "r²SCAN", "program": "dft", "known_error": "These runs use's own PAW data, which differ from the ground state's."}, "notes": ["Spin–orbit coupling is left out, which can move the gradients at and beside Ir. In our tests it moved some heavy elements' by next to nothing, and Bi's in Bi₂Se₃ by over half."], "caution": "Some of these results are doubtful; see the notes after them.", "values": {"sites": {"Ir": {"isomer_shift_mm_per_s": -1.01, "quadrupole_splitting_mm_per_s": 0.14}}}, "structure": {"cell": {"a": 4.226, "b": 12.678, "c": 5.976}, "sites": [["Rh", "2a", 0, 0, 0], ["Rh", "4i", 0, 0.3326, 0], ["Rh", "4j", 0, 0.334, 0.5], ["Ir", "2d", 0, 0, 0.5], ["Zn", "4l", 0, 0.5, 0.2478], ["Zn", "8n", 0, 0.1671, 0.2501]], "relaxed_in": "r²SCAN", "starting_structure": "a calculated one from the Alexandria database"}, "ground_state": {"method": "r²SCAN", "program": "dft", "energy_above_hull_meV_per_atom": 15, "magnetic_order": "none"}, "notes_on_the_results": {"notes": ["The parameters are for atoms at rest. Velocities are for the γ ray of 73 keV. The splitting has the sign of eQVzz, for the ground level's tabulated quadrupole moment Q of +751 mb (Stone, IAEA, INDC(NDS)-0833, 2021).", "At Ir, a coarser mesh of k-points changes the quadrupole splitting by 0.04 mm/s.", "So its gradient, in 10²¹ V/m², isn't given as a value: Vzz = +0.81 along a and η = 0.74.", "By Löwdin's projections in the DFT code, Ir's d orbitals hold 8.47 electrons, and dxy + dx²−y² − (dxz + dyz)/2 − dz² is 0.00, with z along the axis of Vzz. These counts move charge from anions to cations, so they compare only between sites with like neighbours, and to about 0.03 electron. A positive imbalance makes Vzz more positive, but uneven p orbitals, which aren't counted, often outweigh it.", "The isomer shift is against Ir metal, from the density at the nucleus by a straight line that is fitted to the measured shifts of 7 sites. So few sites make the known error itself unsure, and five of them are complex ions, which we calculated in salts of our own choice."]}, "run_times": {"this_property": ["r²SCAN single point with electric field gradients (12 atoms, 1,152 k-points): 81 s on 4 vCPUs (Intel Xeon).", "r²SCAN single point with electric field gradients on a coarser k-mesh as a check (12 atoms, 540 k-points): 69 s on 4 vCPUs (Intel Xeon).", "r²SCAN single point (12 atoms, 540 k-points): 53 s on 4 vCPUs (AMD EPYC).", "Together these used 14 vCPU-minutes."]}}